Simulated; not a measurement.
{"formula": "K6FeBr8", "space_group": "I4/mmm", "property": "band gap", "method": {"name": "HSE06, without phonons or spin–orbit coupling", "program": "dft", "known_error": "In our tests on 44 magnetic insulators of 3d metals, HSE06 missed the measured gap, mostly an edge of absorption, by 0.7 eV on average, and was usually too wide."}, "notes": ["Excitations within a partly filled d shell can absorb light far below this gap.", "Coordinates of k are in the reciprocal axes of the conventional cell.", "The remaining notes are on the crystal's structure and ground state.", "r²SCAN+U+rVV10 can choose the wrong magnetic order, or give one to a crystal that really has none.", "With a U, an order of the d orbitals can distort a crystal far more than it really does."], "caution": "The crystal's structure or ground state is in some doubt; see the notes after the results.", "values": {"band_gap_eV": 3.85, "gap_type": "direct", "valence_top_at": "zone-boundary point k = (0, 0, 1)", "conduction_bottom_at": "zone-boundary point k = (0, 0, 1)", "least_direct_gap_eV": 3.85, "sizes_of_the_largest_moments_within_atomic_spheres_μB": {"Fe": 3.69}}, "structure": {"cell": {"a": 9.111, "c": 12.896}, "sites": [["K", "4c", 0, 0.5, 0], ["K", "8f", 0.25, 0.25, 0.25], ["Fe", "2a", 0, 0, 0], ["Br", "4d", 0, 0.5, 0.25], ["Br", "4e", 0, 0, 0.2114], ["Br", "8h", 0.2086, 0.2086, 0]], "relaxed_in": "r²SCAN+U+rVV10 (U = 2.5 eV on Fe)", "starting_structure": "a calculated one, made by putting other elements into a structure from the Materials Project or the Crystallography Open Database and relaxing it with the learned potential PET-OMat"}, "ground_state": {"method": "r²SCAN+U+rVV10", "program": "dft", "energy_above_hull_meV_per_atom": 30, "band_gap_eV": 3.19, "magnetic_order": "ferromagnetic", "kind_of_order_is_decided_in_this_method": false}, "notes_on_the_results": {"notes": ["Both edges belong to the minority spin.", "The remaining notes are on the crystal's structure and ground state.", "The crystal's structure is within 0.1 Å of space group Fm-3m.", "The crystal's relaxation began in space group Fm-3m with 15 atoms in the primitive cell, and didn't keep that symmetry.", "The magnetic order is undecided, since the lowest states are too close to rank with confidence. The spins lie 9.1 Å or more apart and hardly couple, so they would be paramagnetic at all but the lowest temperatures.", "The gap depends on the order: in r²SCAN+U+rVV10 and on the same k-points, another state, with opposed spins and no net moment, has a gap that is 0.05 eV wider."]}, "run_times": {"this_property": ["HSE06 single point with band energies (15 atoms, 2×2×2 k-mesh, bands at 1 k-point, spin-polarised): 33 s on 16 vCPUs (Intel Xeon)."]}}